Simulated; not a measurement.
{"material": "amorphous SiO₂/largely crystalline HfO₂ with an oxide layer of 75% Sr and 25% Tc", "family": "dipole layers between amorphous silica and largely crystalline hafnia", "design": {"dopant": "Tc", "codopant": "Sr", "share": 75}, "added_cations_1e14_per_cm2": {"Sr": 5.44, "Tc": 1.81}, "method": "Learned potentials made this structure. NEP89 quenched the two films, and PET-MAD relaxed them, and then, with every mass set to 25 u, melted the middle of the stack at 5000 K, held it at 3200 K for 4.5 ps, cooled it to 1400 K in 9 ps and then to 100 K, and relaxed it. r²SCAN at 500 eV (PAW, Γ point, dipole correction) then relaxed it for up to 12 steps, towards 0.12 eV/Å. Atoms tagged 0 stayed where the potentials put them, and those tagged 2 moved as one body. The undoped stacks' and crystalline oxides' values were calculated beforehand in the DFT code, with the same PAW files. A threshold shift is the vacuum step of a blank, which is the same stack with a layer of HfO₂, less this stack's. In trials with Tc alone, no chain of bonds joined the silica to the hafnia in 8 of 11 cells. The shift of such a cell is that of two separate faces with the oxide between them, and not of a bonded gate stack.", "check_against_measurements": "This method missed its check: for six elements, differences between mean shifts were 0.32 V off, where 0.25 was allowed and predicting no change gives 0.44. That supports a large change's direction, and not its size. The other quantities are unchecked. Measured with Sr alone, in other stacks: the most negative of five caps of unknown dose (Kirsch et al., Applied Physics Letters, 2008), whose shifts were 0.25 to 0.6 V in size (Sivasubramani et al., VLSI Symposium 2007). No measured shift was compared for Tc.", "limits": "There is no silicon channel, gate metal or fixed charge, and the layer was put at the interface by hand. The potentials have no explicit long-range electrostatics. PET-MAD's energies favour large dipoles more than r²SCAN's do, so it probably exaggerates differences between layers. The slab's free faces can set its gap. The melt's height is fixed by an assumed volume for each oxide, which the added thickness mostly repeats.", "note": "This is one small glass. Its step scatters from glass to glass by 0.6 to 1.2 V, depending on the layer, so only the mean of many is a prediction. A state's shares are as the DFT code divides it among the atoms, and another division would give other shares.", "zero_of_the_shifts": "The blank only adds HfO₂ to HfO₂, which should shift nothing, yet its vacuum step lies 0.26 ± 0.05 V from that of the stack with no layer, for an unknown cause. So the zero of these shifts is unsure by about that much, and those from the blank were mostly more negative than the measured ones.", "threshold_shift_of_all_cells_V": {"mean": -0.883, "standard_error": 0.09, "cells": 110, "mean_from_the_stack_with_no_layer": -0.602}, "r2SCAN": {"vacuum_step_hafnia_less_silica_eV": -1.211, "slab_gap_eV": 1.21, "highest_filled_state_shares": {"O": 0.95, "Si": 0.04, "Hf": 0.0, "Sr": 0.02, "Tc": 0.0}, "lowest_empty_state_shares": {"O": 0.46, "Si": 0.01, "Hf": 0.02, "Sr": 0.0, "Tc": 0.51}, "threshold_shift_V": 0.066, "largest_force_left_eV_per_angstrom": 0.036, "dopants": {"Sr": {"effective_coordination_number": 4.96, "oxygen_bond_angstrom": 2.538, "share_of_its_oxygens_on_Si": 0.37, "share_of_its_oxygens_on_Hf": 0.5}, "Tc": {"effective_coordination_number": 4.31, "oxygen_bond_angstrom": 1.769, "share_of_its_oxygens_on_Si": 0.1, "share_of_its_oxygens_on_Hf": 0.4}}, "Si_O_Si_bridges": 45, "oxygens_on_one_Si": 6, "O_O_bonds": 0}, "structure_from_the_learned_potentials": {"cell_angstrom": [10.5, 10.5, 30.0], "elements": "O O O O O O O O O Si O O Si Si O Si Si Si O O O O O O O Si O O O O O Si O O O O O O O O O O Si Si Si O Si O O O Si O O O Si Si O O Si Si Si O Si O Si Si O O Si O Si Si O Hf O O Hf Hf Hf O O Hf Hf O O O O Hf O O O O Hf Hf Hf Hf Hf O O O O Hf Hf O O O Hf O Hf O O O Hf Hf O O Hf O O Hf O Hf O O O Hf Hf O O O O O O Hf O O O O O O O O O O O Sr O Sr O O Sr O O O O Tc Sr O O Tc Sr O Sr O O", "tags": "011011101101010001010010001001110010000111001101111111010001000001001111211122121221111211221111112221122222122211212222221212211111221222121111111111111111111111111", "positions_angstrom": [[2.528, 2.356, 7.869], [3.051, 8.436, 10.873], [9.427, 0.708, 10.51], [9.384, 2.866, 5.596], [2.824, 2.988, 12.08], [0.223, 4.465, 12.041], [2.529, 8.652, 13.441], [5.701, 1.542, 8.254], [4.977, 2.176, 10.954], [1.755, 7.989, 10.015], [9.777, 0.232, 5.866], [0.967, 6.755, 10.81], [1.121, 2.605, 8.643], [10.041, 3.228, 12.935], [4.651, 5.591, 5.326], [5.046, 5.304, 8.48], [5.757, 1.38, 6.641], [9.788, 9.743, 9.891], [10.267, 6.33, 7.681], [8.663, 2.659, 12.186], [6.161, 8.542, 7.984], [0.676, 4.146, 8.486], [7.105, 8.321, 12.556], [8.3, 8.687, 6.314], [2.06, 7.514, 8.467], [2.782, 2.344, 6.25], [4.78, 9.719, 12.538], [6.246, 7.569, 5.541], [6.214, 5.723, 7.448], [2.417, 0.339, 11.953], [0.85, 9.338, 10.006], [10.237, 5.797, 11.26], [2.756, 3.814, 5.562], [6.211, 10.37, 6.167], [7.392, 2.34, 10.05], [10.495, 1.789, 7.801], [9.468, 9.701, 8.32], [2.093, 6.323, 6.157], [4.251, 1.66, 6.028], [5.817, 9.029, 10.351], [1.311, 2.085, 10.154], [7.254, 6.822, 9.87], [6.706, 8.83, 6.487], [8.045, 3.649, 6.182], [6.222, 9.499, 11.828], [7.134, 0.374, 11.831], [3.29, 5.213, 6.145], [8.979, 8.698, 10.785], [0.567, 1.939, 12.743], [4.776, 6.651, 9.348], [4.438, 3.072, 12.277], [5.598, 4.037, 9.324], [9.769, 3.754, 14.376], [9.1, 6.515, 12.196], [1.117, 7.121, 7.196], [8.16, 1.456, 11.187], [1.428, 1.684, 5.601], [7.371, 4.934, 5.354], [9.78, 4.975, 8.448], [1.81, 1.812, 11.674], [6.162, 5.963, 5.843], [6.855, 2.518, 6.206], [9.676, 9.382, 6.749], [8.59, 4.231, 7.622], [10.389, 1.69, 6.17], [6.076, 7.735, 9.393], [3.717, 4.89, 7.675], [0.492, 8.458, 6.504], [8.734, 8.162, 12.311], [9.381, 5.214, 9.99], [5.835, 2.442, 9.599], [3.205, 9.403, 12.217], [3.625, 9.055, 24.674], [2.268, 7.424, 17.397], [3.603, 5.487, 20.831], [2.26, 3.158, 19.656], [1.876, 2.654, 24.244], [1.876, 7.904, 24.241], [0.144, 1.369, 17.245], [7.127, 6.614, 24.61], [1.643, 0.466, 18.742], [3.625, 5.24, 23.143], [5.376, 7.903, 24.242], [3.024, 7.951, 19.545], [0.227, 7.819, 20.76], [4.706, 1.159, 15.975], [1.6, 6.546, 15.795], [0.129, 10.49, 23.143], [0.23, 5.324, 21.018], [0.509, 8.263, 17.883], [0.123, 3.805, 24.667], [5.374, 9.37, 22.854], [3.75, 4.466, 18.915], [7.088, 4.058, 19.588], [5.421, 1.359, 20.462], [1.734, 1.391, 20.53], [10.18, 9.179, 19.379], [3.788, 3.126, 17.276], [0.126, 6.616, 24.61], [3.627, 1.365, 24.616], [1.876, 4.119, 22.852], [9.016, 6.535, 20.561], [3.34, 0.37, 17.407], [8.878, 9.374, 22.85], [1.878, 1.392, 22.662], [8.879, 6.645, 22.656], [8.876, 2.652, 24.237], [0.127, 9.057, 24.668], [0.369, 4.124, 19.271], [7.123, 3.803, 24.663], [5.372, 1.391, 22.656], [7.127, 1.364, 24.607], [8.661, 1.435, 20.451], [1.95, 6.726, 20.565], [5.376, 6.642, 22.658], [0.087, 3.364, 17.456], [5.374, 2.653, 24.237], [8.875, 4.122, 22.849], [8.881, 1.394, 22.654], [0.125, 5.239, 23.142], [1.878, 6.641, 22.658], [7.126, 10.487, 23.141], [10.394, 2.544, 20.381], [3.626, 3.806, 24.669], [4.918, 4.586, 12.334], [7.125, 5.239, 23.142], [3.626, 10.488, 23.147], [3.942, 6.058, 17.47], [7.063, 0.144, 20.917], [5.015, 0.544, 18.664], [7.782, 2.386, 18.718], [7.385, 5.939, 16.632], [1.879, 9.368, 22.85], [8.877, 7.906, 24.238], [3.59, 0.578, 21.006], [3.626, 6.614, 24.614], [0.126, 1.364, 24.613], [5.373, 4.12, 22.847], [3.278, 9.041, 16.853], [7.126, 9.055, 24.667], [8.979, 5.052, 19.114], [0.089, 0.095, 20.998], [7.204, 5.644, 20.987], [3.237, 3.95, 14.891], [4.802, 2.32, 13.704], [3.124, 6.316, 13.88], [1.801, 0.994, 16.208], [7.212, 0.644, 17.137], [9.415, 0.719, 15.973], [9.609, 8.802, 13.429], [5.402, 7.55, 20.328], [5.801, 5.325, 18.57], [8.461, 8.133, 19.554], [1.745, 5.63, 18.782], [5.11, 3.234, 19.789], [5.795, 6.509, 16.952], [0.693, 10.2, 14.307], [7.238, 2.766, 21.105], [9.303, 0.38, 18.691], [4.466, 2.928, 15.527], [9.966, 5.347, 15.996], [6.001, 8.042, 17.666], [7.052, 5.104, 11.342], [5.903, 3.785, 15.761], [5.178, 6.727, 15.369]]}, "structure_after_r2SCAN": {"cell_angstrom": [10.5, 10.5, 30.0], "elements": "O O O O O O O O O Si O O Si Si O Si Si Si O O O O O O O Si O O O O O Si O O O O O O O O O O Si Si Si O Si O O O Si O O O Si Si O O Si Si Si O Si O Si Si O O Si O Si Si O Hf O O Hf Hf Hf O O Hf Hf O O O O Hf O O O O Hf Hf Hf Hf Hf O O O O Hf Hf O O O Hf O Hf O O O Hf Hf O O Hf O O Hf O Hf O O O Hf Hf O O O O O O Hf O O O O O O O O O O O Sr O Sr O O Sr O O O O Tc Sr O O Tc Sr O Sr O O", "tags": "011011101101010001010010001001110010000111001101111111010001000001001111211122121221111211221111112221122222122211212222221212211111221222121111111111111111111111111", "positions_angstrom": [[2.528, 2.356, 7.869], [3.112, 8.465, 10.775], [9.442, 0.71, 10.488], [9.384, 2.866, 5.596], [2.86, 2.96, 12.078], [0.251, 4.456, 12.045], [2.631, 8.543, 13.327], [5.701, 1.542, 8.254], [4.958, 2.127, 10.876], [1.773, 7.992, 10.005], [9.777, 0.232, 5.866], [1.008, 6.75, 10.813], [1.121, 2.605, 8.643], [10.077, 3.202, 12.925], [4.651, 5.591, 5.326], [5.046, 5.304, 8.48], [5.757, 1.38, 6.641], [9.795, 9.738, 9.886], [10.267, 6.33, 7.681], [8.699, 2.661, 12.163], [6.161, 8.542, 7.984], [0.676, 4.146, 8.486], [7.138, 8.332, 12.57], [8.3, 8.687, 6.314], [2.06, 7.514, 8.467], [2.782, 2.344, 6.25], [4.827, 9.738, 12.497], [6.246, 7.569, 5.541], [6.214, 5.723, 7.448], [2.447, 0.309, 11.939], [0.852, 9.328, 10.02], [10.278, 5.79, 11.264], [2.756, 3.814, 5.562], [6.211, 10.37, 6.167], [7.403, 2.352, 10.05], [10.495, 1.789, 7.801], [9.468, 9.701, 8.32], [2.093, 6.323, 6.157], [4.251, 1.66, 6.028], [5.893, 9.022, 10.345], [1.328, 2.073, 10.147], [7.28, 6.795, 9.851], [6.706, 8.83, 6.487], [8.045, 3.649, 6.182], [6.275, 9.508, 11.819], [7.178, 0.385, 11.84], [3.29, 5.213, 6.145], [8.975, 8.695, 10.774], [0.601, 1.917, 12.714], [4.796, 6.647, 9.361], [4.479, 3.019, 12.204], [5.616, 4.04, 9.312], [9.793, 3.685, 14.375], [9.139, 6.52, 12.186], [1.117, 7.121, 7.196], [8.187, 1.464, 11.173], [1.428, 1.684, 5.601], [7.371, 4.934, 5.354], [9.78, 4.975, 8.448], [1.844, 1.791, 11.657], [6.162, 5.963, 5.843], [6.855, 2.518, 6.206], [9.676, 9.382, 6.749], [8.59, 4.231, 7.622], [10.389, 1.69, 6.17], [6.105, 7.72, 9.386], [3.717, 4.89, 7.675], [0.492, 8.458, 6.504], [8.763, 8.158, 12.304], [9.411, 5.212, 9.997], [5.853, 2.448, 9.573], [3.276, 9.376, 12.147], [4.105, 8.879, 24.441], [2.679, 7.253, 17.183], [4.06, 5.308, 20.612], [2.723, 3.01, 19.514], [2.356, 2.478, 24.011], [2.356, 7.727, 24.008], [0.617, 1.223, 17.061], [7.608, 6.438, 24.377], [2.148, 0.332, 18.503], [4.105, 5.063, 22.91], [5.856, 7.726, 24.009], [3.51, 7.751, 19.292], [0.684, 7.636, 20.514], [5.131, 1.036, 15.762], [1.936, 6.382, 15.626], [0.609, 10.313, 22.91], [0.698, 5.148, 20.795], [0.938, 8.137, 17.671], [0.604, 3.629, 24.434], [5.855, 9.193, 22.621], [4.196, 4.31, 18.742], [7.525, 3.893, 19.33], [5.88, 1.162, 20.212], [2.207, 1.206, 20.307], [10.57, 8.997, 19.173], [4.106, 2.881, 17.14], [0.607, 6.439, 24.377], [4.107, 1.189, 24.383], [2.356, 3.942, 22.619], [9.479, 6.336, 20.331], [3.791, 0.178, 17.146], [9.358, 9.197, 22.617], [2.358, 1.216, 22.429], [9.359, 6.468, 22.423], [9.356, 2.476, 24.004], [0.607, 8.88, 24.435], [0.848, 3.941, 19.085], [7.603, 3.627, 24.43], [5.853, 1.214, 22.423], [7.607, 1.187, 24.374], [9.112, 1.284, 20.212], [2.416, 6.571, 20.345], [5.856, 6.465, 22.425], [0.596, 3.198, 17.266], [5.854, 2.477, 24.004], [9.355, 3.946, 22.616], [9.362, 1.217, 22.421], [0.605, 5.062, 22.909], [2.358, 6.464, 22.426], [7.606, 10.311, 22.908], [10.861, 2.351, 20.16], [4.106, 3.63, 24.436], [4.956, 4.538, 12.254], [7.605, 5.062, 22.909], [4.106, 10.312, 22.914], [4.331, 5.806, 17.171], [7.538, -0.023, 20.675], [5.468, 0.352, 18.42], [8.24, 2.238, 18.462], [7.74, 5.752, 16.426], [2.359, 9.191, 22.617], [9.357, 7.729, 24.005], [4.066, 0.393, 20.776], [4.106, 6.438, 24.381], [0.606, 1.188, 24.38], [5.854, 3.944, 22.614], [3.686, 8.851, 16.587], [7.606, 8.878, 24.434], [9.456, 4.889, 18.852], [0.572, -0.097, 20.756], [7.682, 5.447, 20.752], [3.468, 3.839, 14.822], [4.958, 2.215, 13.552], [3.37, 6.197, 13.705], [2.233, 0.833, 15.968], [7.65, 0.553, 16.813], [9.852, 0.652, 15.781], [9.637, 8.816, 13.409], [5.929, 7.356, 20.062], [6.2, 5.236, 18.42], [8.872, 7.935, 19.354], [2.187, 5.475, 18.572], [5.575, 3.035, 19.513], [6.141, 6.329, 16.691], [0.888, 10.109, 14.149], [7.713, 2.621, 20.855], [9.76, 0.218, 18.468], [4.722, 2.808, 15.389], [10.279, 5.231, 15.994], [6.345, 7.853, 17.422], [7.119, 5.065, 11.331], [6.132, 3.73, 15.546], [5.566, 6.607, 15.098]]}, "run_times": ["melt and quench of 2 cells with the learned potential PET-MAD, 64 runs (165 atoms): 2,570 to 5,866 s each on 4 vCPUs (AMD EPYC, Intel Xeon).", "r²SCAN relaxation, 127 runs (165 atoms): 171 to 1,228 s each on 16 vCPUs (AMD EPYC, Intel Xeon).", "HSE06 single point, 4 runs (165 atoms): 699 to 2,235 s each on 16 vCPUs (AMD EPYC, Intel Xeon)."]}